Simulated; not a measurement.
{"formula": "NaMnO2", "space_group": "C2/m", "property": "orbital make-up of the electronic states", "method": {"name": "r²SCAN+U (U = 1.7 eV on Mn), with Löwdin's projections of the states", "program": "our DFT code", "known_error": "In our tests on eleven compounds of Cr to Ni, VASP's U, which acts on other orbitals than our DFT code's, gave the d states 1 to 9 points more of the valence edge, in one made the lowest empty state another band's, and moved the d states' centre up by up to 0.4 eV and the anion's p down by up to 0.6 in the five where those were compared, while another choice of orbitals often changes a share by 10 to 60% of itself."}, "notes": ["Our DFT code projects the states on free atoms' orbitals, made orthogonal by Löwdin's method, and our own script averages over energy, so counts and shares are approximate.", "A shell's centre is the mean energy of the middle 80% of its filled states, over all its element's atoms, and its marks are the means around their 10% and 90% points. Its count includes its share of the bonds, so a formally empty shell has one too.", "What a shell has below the lowest energy that is counted, as in the 2s bands of N, O and F, is left out, so its count can be short.", "Energies are from the valence-band top, and states are counted down to −12 eV. A shell may have gaps between its marks, so its centre is a mean and needn't be a level. Weight in a distant band can pull a mark far out, and the centre too.", "The U lowers the filled states of the shell that it acts on and raises the empty ones, so these figures depend on its size.", "The shares of the highest filled and the lowest empty state are means over any states that are degenerate with them. Those within 0.3 eV can differ, since a flatter band nearby can outweigh that state.", "The rest of the states lies in shells that aren't named, such as most elements' outer s, or in no orbital, as between the atoms. Most metals' empty p shells aren't projected on, so their neighbours' counts and shares take in part of that weight.", "The remaining notes are on the crystal's structure and ground state.", "In our tests on oxides, the gap in r²SCAN with a U missed measured ones by 0.5 eV on average, and was about as often too wide as too narrow.", "r²SCAN+U can choose the wrong magnetic order, or give one to a crystal that really has none."], "caution": "The crystal's structure or ground state is in some doubt; see the notes after the results.", "values": {"filled_shells": {"Mn 3d": {"electrons_per_atom": 4.9, "centre_eV": -3.37, "lower_mark_eV": -5.4, "upper_mark_eV": -0.9}, "O 2p": {"electrons_per_atom": 5.2, "centre_eV": -2.97, "lower_mark_eV": -5.0, "upper_mark_eV": -1.1}}, "shares_within_0.3_eV_of_the_valence_band_top_percent": {"O 2p": 56, "Mn 3d": 40, "the rest": 4}, "shares_within_0.3_eV_of_the_conduction_band_bottom_percent": {"Mn 3d": 54, "O 2p": 37, "the rest": 8}, "shares_of_the_highest_filled_state_percent": {"O 2p": 61, "Mn 3d": 35, "the rest": 4}, "shares_of_the_lowest_empty_state_percent": {"Mn 3d": 56, "O 2p": 33, "the rest": 12}}, "structure": {"cell": {"a": 5.675, "b": 2.867, "c": 5.774, "beta": 113.26}, "sites": [["Na", "2a", 0, 0, 0], ["Mn", "2d", 0, 0.5, 0.5], ["O", "4i", 0.2059, 0, 0.7061]], "relaxed_in": "r²SCAN+U (U = 1.7 eV on Mn)", "starting_structure": "a measured one from the Crystallography Open Database"}, "ground_state": {"method": "r²SCAN+U", "program": "our DFT code", "energy_above_hull_meV_per_atom": 0, "magnetic_order": "antiferromagnetic"}, "notes_on_the_results": {"notes": ["The remaining notes are on the crystal's structure and ground state.", "The electrons with a U may settle in several states, and this is the lowest that a search found in this cell."]}, "run_times": {"this_property": ["Our DFT code, r²SCAN+U single point with density of states (8 atoms, 200 k-points, 2,178-point k-mesh for the density of states, spin-polarised): 14 s on 16 vCPUs (AMD EPYC)."]}}